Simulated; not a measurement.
{"series": "Responses to fields and strains: GaN with n B on cation sites, in a cell of 48 formula units, as a film at +1% strain", "what_changes": "the number n", "about": "These values are gathered from the members' own records, and the series may have further members that aren't given here. A pair of members is compared in the methods that have both. The methods disagree on it if two put it in opposite orders, each by more than any stated margin, and it's otherwise too close to tell if one is within that margin. Signs are counted likewise. A percentage is null where the mean size is within the margin. Agreement between methods doesn't show that they're right.", "quantities": [{"quantity": "the wurtzite phase's static permittivity along c", "methods_and_checks": ["DFT, for one domain at 0 K, from structures that the learned potential PET-MAD proposed. Each functional has its own relaxations. Against measurements, the static permittivity of stress-free cells in r²SCAN+rVV10 had errors of +0 to +1% (2 values) in GaN."], "members": [{"member": "n = 0 (Ga48N48)", "r²SCAN+rVV10": 10.66, "r²SCAN": 10.74, "PBEsol": 11.33, "LDA": 10.83}, {"member": "n = 2 (Ga46B2N48)", "r²SCAN+rVV10": 10.74, "r²SCAN": 10.83, "PBEsol": 11.37, "LDA": 10.88}, {"member": "n = 4 (Ga44B4N48)", "r²SCAN+rVV10": 10.97, "r²SCAN": 11.07, "PBEsol": 11.53, "LDA": 11.02}, {"member": "n = 8 (Ga40B8N48)", "note": "Its own record lists a doubt. The wurtzite phase's ions don't respond linearly to fields of ±1 MV/cm in r²SCAN+rVV10, so its linear values may hold only for much smaller ones. The wurtzite phase's ions don't respond linearly to strains of ±0.5% in r²SCAN+rVV10, so its linear values may hold only for much smaller ones.", "r²SCAN+rVV10": 13.85, "r²SCAN": 12.14, "PBEsol": 12.25, "LDA": 11.43}], "agreement": {"margin": 0.05, "all methods": {"on_each_member's_sign": {"agree": 4, "disagree": 0}, "on_each_pair's_order": {"agree": 5, "disagree": 0, "too_close_to_tell": 1}}, "r²SCAN against r²SCAN+rVV10": {"on_each_member's_sign": {"agree": 4, "disagree": 0}, "on_each_pair's_order": {"agree": 6, "disagree": 0}, "mean_difference": -0.36, "mean_absolute_difference_as_percent_of_the_mean_size": 4.3, "mean_absolute_difference_in_changes_between_members_as_percent_of_their_mean_size": 55.5}, "PBEsol against r²SCAN+rVV10": {"on_each_member's_sign": {"agree": 4, "disagree": 0}, "on_each_pair's_order": {"agree": 5, "disagree": 0, "too_close_to_tell": 1}, "mean_difference": 0.065, "mean_absolute_difference_as_percent_of_the_mean_size": 7.5, "mean_absolute_difference_in_changes_between_members_as_percent_of_their_mean_size": 70.2}, "LDA against r²SCAN+rVV10": {"on_each_member's_sign": {"agree": 4, "disagree": 0}, "on_each_pair's_order": {"agree": 5, "disagree": 0, "too_close_to_tell": 1}, "mean_difference": -0.515, "mean_absolute_difference_as_percent_of_the_mean_size": 6.0, "mean_absolute_difference_in_changes_between_members_as_percent_of_their_mean_size": 80.2}}}, {"quantity": "the wurtzite phase's e33, in C/m²", "methods_and_checks": ["DFT, for one domain at 0 K, from structures that the learned potential PET-MAD proposed. Each functional has its own relaxations. This quantity wasn't checked against measurements in GaN."], "members": [{"member": "n = 0 (Ga48N48)", "r²SCAN+rVV10": 0.9, "r²SCAN": 0.84, "PBEsol": 0.86, "LDA": 0.92}, {"member": "n = 2 (Ga46B2N48)", "r²SCAN+rVV10": 0.86, "r²SCAN": 0.8, "PBEsol": 0.83, "LDA": 0.89}, {"member": "n = 4 (Ga44B4N48)", "r²SCAN+rVV10": 0.76, "r²SCAN": 0.69, "PBEsol": 0.76, "LDA": 0.83}, {"member": "n = 8 (Ga40B8N48)", "note": "Its own record lists a doubt. The wurtzite phase's ions don't respond linearly to fields of ±1 MV/cm in r²SCAN+rVV10, so its linear values may hold only for much smaller ones. The wurtzite phase's ions don't respond linearly to strains of ±0.5% in r²SCAN+rVV10, so its linear values may hold only for much smaller ones.", "r²SCAN+rVV10": -1.12, "r²SCAN": 0.01, "PBEsol": 0.23, "LDA": 0.5}], "agreement": {"margin": 0.015, "all methods": {"on_each_member's_sign": {"agree": 3, "disagree": 1}, "on_each_pair's_order": {"agree": 6, "disagree": 0}}, "r²SCAN against r²SCAN+rVV10": {"on_each_member's_sign": {"agree": 3, "disagree": 0, "too_close_to_tell": 1}, "on_each_pair's_order": {"agree": 6, "disagree": 0}, "mean_difference": 0.235, "mean_absolute_difference_as_percent_of_the_mean_size": 36.3, "mean_absolute_difference_in_changes_between_members_as_percent_of_their_mean_size": 58.4}, "PBEsol against r²SCAN+rVV10": {"on_each_member's_sign": {"agree": 3, "disagree": 1}, "on_each_pair's_order": {"agree": 6, "disagree": 0}, "mean_difference": 0.32, "mean_absolute_difference_as_percent_of_the_mean_size": 39.0, "mean_absolute_difference_in_changes_between_members_as_percent_of_their_mean_size": 68.2}, "LDA against r²SCAN+rVV10": {"on_each_member's_sign": {"agree": 3, "disagree": 1}, "on_each_pair's_order": {"agree": 6, "disagree": 0}, "mean_difference": 0.435, "mean_absolute_difference_as_percent_of_the_mean_size": 47.8, "mean_absolute_difference_in_changes_between_members_as_percent_of_their_mean_size": 78.6}}}, {"quantity": "the wurtzite phase's d33 with its plane clamped, in pm/V", "methods_and_checks": ["DFT, for one domain at 0 K, from structures that the learned potential PET-MAD proposed. Each functional has its own relaxations. This quantity wasn't checked against measurements in GaN."], "members": [{"member": "n = 0 (Ga48N48)", "r²SCAN+rVV10": 2.36, "r²SCAN": 2.22, "PBEsol": 2.37, "LDA": 2.37}, {"member": "n = 2 (Ga46B2N48)", "r²SCAN+rVV10": 2.19, "r²SCAN": 2.05, "PBEsol": 2.23, "LDA": 2.24}, {"member": "n = 4 (Ga44B4N48)", "r²SCAN+rVV10": 1.91, "r²SCAN": 1.75, "PBEsol": 2.01, "LDA": 2.04}, {"member": "n = 8 (Ga40B8N48)", "note": "Its own record lists a doubt. The wurtzite phase's ions don't respond linearly to fields of ±1 MV/cm in r²SCAN+rVV10, so its linear values may hold only for much smaller ones. The wurtzite phase's ions don't respond linearly to strains of ±0.5% in r²SCAN+rVV10, so its linear values may hold only for much smaller ones.", "r²SCAN+rVV10": -3.79, "r²SCAN": 0.02, "PBEsol": 0.61, "LDA": 1.21}], "agreement": {"margin": 0.05, "all methods": {"on_each_member's_sign": {"agree": 3, "disagree": 1}, "on_each_pair's_order": {"agree": 6, "disagree": 0}}, "r²SCAN against r²SCAN+rVV10": {"on_each_member's_sign": {"agree": 3, "disagree": 0, "too_close_to_tell": 1}, "on_each_pair's_order": {"agree": 6, "disagree": 0}, "mean_difference": 0.843, "mean_absolute_difference_as_percent_of_the_mean_size": 41.5, "mean_absolute_difference_in_changes_between_members_as_percent_of_their_mean_size": 63.6}, "PBEsol against r²SCAN+rVV10": {"on_each_member's_sign": {"agree": 3, "disagree": 1}, "on_each_pair's_order": {"agree": 6, "disagree": 0}, "mean_difference": 1.14, "mean_absolute_difference_as_percent_of_the_mean_size": 44.4, "mean_absolute_difference_in_changes_between_members_as_percent_of_their_mean_size": 70.6}, "LDA against r²SCAN+rVV10": {"on_each_member's_sign": {"agree": 3, "disagree": 1}, "on_each_pair's_order": {"agree": 6, "disagree": 0}, "mean_difference": 1.3, "mean_absolute_difference_as_percent_of_the_mean_size": 50.6, "mean_absolute_difference_in_changes_between_members_as_percent_of_their_mean_size": 80.4}}}, {"quantity": "the wurtzite phase's thickness coupling kt², in %", "methods_and_checks": ["DFT, for one domain at 0 K, from structures that the learned potential PET-MAD proposed. Each functional has its own relaxations. This quantity wasn't checked against measurements in GaN."], "members": [{"member": "n = 0 (Ga48N48)", "r²SCAN+rVV10": 2.2, "r²SCAN": 1.9, "PBEsol": 2.0, "LDA": 2.2}, {"member": "n = 2 (Ga46B2N48)", "r²SCAN+rVV10": 1.9, "r²SCAN": 1.7, "PBEsol": 1.8, "LDA": 2.0}, {"member": "n = 4 (Ga44B4N48)", "r²SCAN+rVV10": 1.5, "r²SCAN": 1.2, "PBEsol": 1.5, "LDA": 1.7}, {"member": "n = 8 (Ga40B8N48)", "note": "Its own record lists a doubt. The wurtzite phase's ions don't respond linearly to fields of ±1 MV/cm in r²SCAN+rVV10, so its linear values may hold only for much smaller ones. The wurtzite phase's ions don't respond linearly to strains of ±0.5% in r²SCAN+rVV10, so its linear values may hold only for much smaller ones.", "r²SCAN+rVV10": 3.3, "r²SCAN": 0.0, "PBEsol": 0.1, "LDA": 0.6}], "agreement": {"margin": 0.15, "all methods": {"on_each_member's_sign": {"agree": 3, "disagree": 0, "too_close_to_tell": 1}, "on_each_pair's_order": {"agree": 3, "disagree": 3}}, "r²SCAN against r²SCAN+rVV10": {"on_each_member's_sign": {"agree": 3, "disagree": 0, "too_close_to_tell": 1}, "on_each_pair's_order": {"agree": 3, "disagree": 3}, "mean_difference": -1.02, "mean_absolute_difference_as_percent_of_the_mean_size": 46.1, "mean_absolute_difference_in_changes_between_members_as_percent_of_their_mean_size": 163.2}, "PBEsol against r²SCAN+rVV10": {"on_each_member's_sign": {"agree": 3, "disagree": 0, "too_close_to_tell": 1}, "on_each_pair's_order": {"agree": 3, "disagree": 3}, "mean_difference": -0.875, "mean_absolute_difference_as_percent_of_the_mean_size": 39.3, "mean_absolute_difference_in_changes_between_members_as_percent_of_their_mean_size": 170.2}, "LDA against r²SCAN+rVV10": {"on_each_member's_sign": {"agree": 4, "disagree": 0}, "on_each_pair's_order": {"agree": 3, "disagree": 3}, "mean_difference": -0.6, "mean_absolute_difference_as_percent_of_the_mean_size": 33.7, "mean_absolute_difference_in_changes_between_members_as_percent_of_their_mean_size": 154.4}}}, {"quantity": "the wurtzite phase's C33, in GPa", "methods_and_checks": ["DFT, for one domain at 0 K, from structures that the learned potential PET-MAD proposed. Each functional has its own relaxations. Against measurements, the stiffness of stress-free cells in r²SCAN+rVV10 had errors of −2 to +5% (5 values) in GaN."], "members": [{"member": "n = 0 (Ga48N48)", "r²SCAN+rVV10": 383.0, "r²SCAN": 379.0, "PBEsol": 362.0, "LDA": 387.0}, {"member": "n = 2 (Ga46B2N48)", "r²SCAN+rVV10": 393.0, "r²SCAN": 389.0, "PBEsol": 373.0, "LDA": 399.0}, {"member": "n = 4 (Ga44B4N48)", "r²SCAN+rVV10": 399.0, "r²SCAN": 394.0, "PBEsol": 379.0, "LDA": 406.0}, {"member": "n = 8 (Ga40B8N48)", "note": "Its own record lists a doubt. The wurtzite phase's ions don't respond linearly to fields of ±1 MV/cm in r²SCAN+rVV10, so its linear values may hold only for much smaller ones. The wurtzite phase's ions don't respond linearly to strains of ±0.5% in r²SCAN+rVV10, so its linear values may hold only for much smaller ones.", "r²SCAN+rVV10": 296.0, "r²SCAN": 371.0, "PBEsol": 371.0, "LDA": 411.0}], "agreement": {"margin": 1.5, "all methods": {"on_each_member's_sign": {"agree": 4, "disagree": 0}, "on_each_pair's_order": {"agree": 3, "disagree": 3}}, "r²SCAN against r²SCAN+rVV10": {"on_each_member's_sign": {"agree": 4, "disagree": 0}, "on_each_pair's_order": {"agree": 6, "disagree": 0}, "mean_difference": 15.5, "mean_absolute_difference_as_percent_of_the_mean_size": 6.0, "mean_absolute_difference_in_changes_between_members_as_percent_of_their_mean_size": 75.2}, "PBEsol against r²SCAN+rVV10": {"on_each_member's_sign": {"agree": 4, "disagree": 0}, "on_each_pair's_order": {"agree": 5, "disagree": 1}, "mean_difference": 3.5, "mean_absolute_difference_as_percent_of_the_mean_size": 9.2, "mean_absolute_difference_in_changes_between_members_as_percent_of_their_mean_size": 90.3}, "LDA against r²SCAN+rVV10": {"on_each_member's_sign": {"agree": 4, "disagree": 0}, "on_each_pair's_order": {"agree": 3, "disagree": 3}, "mean_difference": 33.0, "mean_absolute_difference_as_percent_of_the_mean_size": 9.0, "mean_absolute_difference_in_changes_between_members_as_percent_of_their_mean_size": 104.7}}}]}